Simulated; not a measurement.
{"formula": "V3SeI3Br4", "space_group": "P1", "property": "band gap", "method": {"name": "HSE06, without phonons or spin–orbit coupling, but for the values that name the coupling", "program": "dft", "known_error": "In our tests on 44 magnetic insulators of 3d metals, HSE06 missed the measured gap, mostly an edge of absorption, by 0.7 eV on average, and was usually too wide."}, "notes": ["The least direct gap is taken within one spin.", "HSE06's band edges were sought on its k-mesh, at points where the ground state's bands lie at or near their edges, and where its own levels pointed to a narrower gap. So a place that symmetry doesn't fix is usually taken from those bands, and is only rough.", "HSE06 can hold up moments and open a false gap in a compound that is really a metal, as many with one d electron or a mixed valence are.", "That is with the moments along c, and is only an estimate, since a magnet's band edges may be other states in the two methods.", "Coordinates of k are in the reciprocal axes of the conventional cell.", "The remaining notes are on the crystal's structure and ground state.", "r²SCAN+U+rVV10 can choose the wrong magnetic order, or give one to a crystal that really has none.", "With a U, an order of the d orbitals can distort a crystal far more than it really does."], "values": {"band_gap_eV": 1.5, "gap_type": "indirect", "valence_top_at": "Γ", "conduction_bottom_at": "near k = (0.16, 0.48, −0.02)", "least_direct_gap_eV": 1.58, "least_direct_gap_at": "near k = (0.31, −0.05, 0.12)", "band_gap_with_spin_orbit_eV": 1.39, "sizes_of_the_largest_moments_within_atomic_spheres_μB": {"V": 1.92}}, "structure": {"cell": {"a": 6.319, "b": 7.522, "c": 7.617, "alpha": 60.67, "beta": 89.56, "gamma": 89.44}, "sites": [["V", "1a", 0, 0, 0], ["V", "1a", 0.0011, 0.4642, 0.995], ["V", "1a", 0.9978, 0.9872, 0.4786], ["Se", "1a", 0.7713, 0.1423, 0.1621], ["I", "1a", 0.7474, 0.1512, 0.6548], ["I", "1a", 0.7507, 0.6497, 0.1526], ["I", "1a", 0.7535, 0.6447, 0.6575], ["Br", "1a", 0.2228, 0.8131, 0.8268], ["Br", "1a", 0.2271, 0.3082, 0.3132], ["Br", "1a", 0.2334, 0.8283, 0.3204], ["Br", "1a", 0.2405, 0.3084, 0.835]], "relaxed_in": "r²SCAN+U+rVV10 (U = 1 eV on V)", "starting_structure": "a calculated one, made by putting other elements into a structure from the Materials Project or the Crystallography Open Database and relaxing it with the learned potential PET-OMat"}, "ground_state": {"method": "r²SCAN+U+rVV10", "program": "dft", "energy_above_hull_meV_per_atom": 70, "band_gap_eV": 0.59, "band_gap_with_spin_orbit_eV": 0.48, "magnetic_order": "ferromagnetic"}, "notes_on_the_results": {"notes": ["Both edges belong to the majority spin.", "The gap with spin–orbit coupling is HSE06's, less the 0.11 eV that the coupling takes from the gap in r²SCAN+U+rVV10 on this structure.", "The remaining notes are on the crystal's structure and ground state.", "The crystal's relaxation began in space group P3m1 with 11 atoms in the primitive cell, and didn't keep that symmetry."]}, "run_times": {"this_property": ["HSE06 single point with band energies (11 atoms, 36 k-points, bands at 11 k-points, spin-polarised): 89 s on 16 vCPUs (AMD EPYC)."]}}